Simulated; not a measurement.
{"material": "amorphous Zr₃₇La₃₆Hf₂₇ oxide", "nominal_atomic_percent": {"Hf": 9.57, "La": 12.77, "O": 64.54, "Zr": 13.12}, "how_its_cells_were_made": "The learned potential PET-MAD-S 1.6 cooled 6 melts of about 99 atoms (starting temperature 4200 to 4500 K) at 92 to 98 K/ps, with its pressure corrected to DFT's, to 45% of their starting temperature, and then to 300 K in a few ps. VASP, in r²SCAN+rVV10 without spin, then relaxed each glass's atoms and volume at 0 K. Springs kept the hot anions from pairing. So fast a quench leaves more disorder than a real glass has, and the composition may really crystallise or unmix.", "cell": "Number 5 of 6. One cell's values scatter about the glass's.", "atoms_in_the_cell": {"Hf": 10, "La": 14, "O": 67, "Zr": 13}, "structure": {"method": "A learned potential's quench, last relaxed in r²SCAN+rVV10 by our DFT code.", "cubic_cell_side_angstrom": 11.339, "positions_angstrom": {"Hf": [[1.24, 6.05, 3.26], [7.98, 10.22, 7.81], [0.37, 11.26, 10.9], [2.12, 11.18, 7.98], [3.52, 4.66, 0.95], [0.95, 5.49, 6.36], [6.86, 11.16, 10.66], [8.8, 0.17, 2.19], [6.31, 4.55, 6.68], [11.21, 5.94, 0.49]], "La": [[0.71, 2.41, 2.12], [3.67, 8.4, 5.52], [9.37, 8.84, 10.72], [5.46, 9.4, 1.99], [9.38, 4.14, 3.83], [11.16, 10.61, 5.34], [8.7, 2.03, 6.86], [0.35, 8.3, 8.16], [9.26, 5.24, 8.88], [9.43, 8.17, 3.08], [1.36, 3.25, 9.64], [3.71, 1.04, 0.02], [6.26, 2.62, 2.47], [9.14, 2.27, 10.86]], "O": [[7.79, 9.91, 3.32], [6.6, 9.62, 9.17], [0.49, 0.8, 7.16], [9.0, 11.09, 6.19], [6.62, 2.99, 8.03], [7.35, 1.07, 0.97], [9.63, 2.08, 2.24], [2.87, 5.08, 10.28], [0.38, 7.23, 10.29], [9.16, 8.6, 8.14], [11.17, 5.57, 4.64], [5.35, 5.41, 11.24], [3.03, 1.12, 6.49], [6.6, 0.43, 6.9], [3.92, 2.66, 9.04], [5.0, 10.35, 11.1], [5.07, 7.9, 3.75], [5.27, 5.64, 5.28], [11.1, 10.24, 9.29], [2.95, 8.96, 1.46], [4.88, 3.05, 0.57], [8.39, 0.17, 9.33], [0.53, 7.9, 2.85], [7.31, 9.03, 6.19], [6.75, 7.33, 1.79], [11.19, 4.8, 2.18], [5.92, 1.47, 10.04], [1.68, 9.62, 6.75], [8.13, 6.67, 4.44], [9.52, 2.97, 8.69], [2.1, 6.47, 7.72], [0.65, 3.83, 7.43], [0.02, 1.94, 11.11], [4.38, 0.3, 2.28], [2.32, 10.11, 4.08], [7.68, 3.71, 5.44], [2.36, 6.5, 4.89], [2.48, 4.45, 2.83], [10.58, 10.48, 3.01], [7.57, 4.76, 2.28], [5.01, 10.61, 4.8], [10.73, 4.51, 10.65], [10.57, 6.39, 7.17], [4.76, 3.24, 6.22], [5.3, 5.13, 8.46], [4.16, 11.09, 8.33], [10.55, 2.52, 5.2], [7.75, 5.93, 7.21], [7.56, 1.06, 3.83], [10.19, 8.51, 5.35], [4.33, 2.43, 3.82], [2.38, 9.46, 9.52], [2.33, 3.08, 0.56], [7.58, 4.09, 10.64], [1.89, 6.31, 1.09], [8.14, 6.8, 10.27], [4.92, 4.92, 2.73], [9.85, 11.23, 0.42], [1.57, 1.36, 4.16], [4.44, 7.97, 7.77], [9.63, 6.98, 1.04], [2.11, 4.0, 5.44], [1.59, 0.25, 1.29], [1.87, 0.83, 9.74], [4.0, 7.65, 10.4], [0.5, 9.33, 0.45], [7.68, 9.82, 0.68]], "Zr": [[4.56, 9.32, 9.26], [8.71, 7.48, 6.32], [3.86, 4.26, 4.51], [3.77, 6.27, 8.89], [4.91, 1.66, 7.57], [3.53, 0.54, 4.09], [7.25, 5.86, 0.43], [2.13, 8.12, 11.2], [1.07, 2.31, 5.95], [1.28, 9.8, 2.35], [6.27, 6.3, 3.5], [7.02, 10.83, 5.0], [5.66, 3.6, 9.96]]}}, "density": {"method": "The volume that VASP's r²SCAN+rVV10 gave after the learned potential's quench.", "known_error": "It was 4% from the measured density (root mean square) in 45 oxide glasses and dense films.", "g_per_cm3": 6.82}, "thermal_conductivity": {"method": "Calculated by the harmonic theory of Allen and Feldman, in r²SCAN+rVV10 without spin, by our plane-wave PAW DFT code. That relaxed the cell's atoms again at its volume, to 0.003 eV/Å, and found its force constants by perturbation theory, at 500 eV and Γ. They were interpolated to 4×4×4 wavevectors, with the long-ranged forces of the Born charges. A mode's diffusivity sums its couplings to the others by the heat flux, and we gave that sum's delta function a Gaussian's standard deviation of 0.96 meV, which is four spacings of the lower half of the modes. The modes have Bose–Einstein statistics, and the structure is frozen at every temperature. Anharmonicity, the long free paths of sound waves, any electrons' heat and a film's interfaces are left out.", "known_error": "It usually reads low, and it failed its check on films. For about 55 bulk oxide glasses at room temperature, it gave a median 0.8 of the measured value, and 0.65 to 1.1 for eight in ten. About a quarter of those were measured as diffusivities, which we multiplied by our own heat capacities. For 19 oxide and nitride films the median was 0.8 too, but that range was 0.5 to 1.6, and it predicted the changes between one laboratory's films no better than assuming none. In–Zn and In–Ga–Zn oxides read 0.45 to 0.75, and no oxide of Hf or Zr could be checked. Other temperatures are nearly unchecked, and the cold values can be much lower still, as Si₃N₄'s was at 100 K.", "at_300_k_w_per_m_k": 0.815, "along_x_y_and_z_at_300_k_w_per_m_k": [0.789, 0.783, 0.873], "by_temperature_w_per_m_k": {"100 K": 0.43, "150 K": 0.584, "200 K": 0.691, "250 K": 0.765, "300 K": 0.815, "400 K": 0.875, "500 K": 0.907, "600 K": 0.926}}, "dielectric_response": {"method": "Perturbation theory in r²SCAN+rVV10 by our DFT code, on a shifted 2×2×2 mesh, with the ions' part from the harmonic modes at Γ. One soft mode can dominate that part in a cell.", "known_error": "These weren't themselves checked against measurements. In 356 oxide cells both constants were a median 2% above those of a method in VASP, whose static constant erred by about 25% against measured oxides. That one was 1.6 to 1.8 times too high for five of nine films with much La or Zr, and only 0.4 to 0.6 of the four highest measured constants, those of Nb₂O₅, SrTa₂O₆, LaLuO₃ and a bismuth borate.", "electronic_dielectric_constant": 4.4, "static_dielectric_constant": 23.9, "mean_born_charges_e": {"Hf": 4.83, "La": 4.27, "O": -2.59, "Zr": 5.06}}, "run_times": ["r²SCAN+rVV10 relaxation, perturbation theory with a field and Allen–Feldman sums in our DFT code (104 atoms): 899 s on 16 vCPUs (AMD EPYC)."]}